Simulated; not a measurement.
{"film": "amorphous Ga–Zn oxide (Ga:Zn = 1:2)", "defect": "one added H", "method": "Plane-wave PAW DFT in VASP 6.6.1, with the potentials In_d, Ga_d_GW, Zn, O and H, at 450 eV, in a periodic amorphous cell of about 72 metal atoms, made self-consistent at the one k-point (¼, ¼, ¼). Each run begins with a rough one in PBEsol, which in a charged cell gives a BRMIX warning, as it starts from neutral atoms. Every run is a single point at a structure that r²SCAN relaxed in our DFT code, in a cell that a learned potential had quenched. A defect's structure is a minimum from a search about one site. It needn't be the lowest there, nor its charge the stable one. The cell has one defect for about 100 O, and a uniform background cancels any charge. Its O are matched to the perfect film's by the least movement, which also names any vacant site, and a distance from the defect is from the nearest of that site and its H. The O K edge is the absorption of X-rays by one O's 1s electron, in the dipole approximation, as the mean of three polarisations. The cell is made self-consistent, without spin, with a whole 1s electron or half of one taken from that O and from the cell, in the meta-GGA r²SCAN or LAK. With that density held, the empty levels are found at four special k-points. A line's energy is its level, plus the cost in total energy of the whole hole in the same functional, plus one constant for each method, which puts crystalline ZnO's highest peak at 537.6 eV, the median of seven published spectra, which span 1.1 eV. Lines are Gaussians, 1 eV wide at half height, and there are no vibrations or excitations of a second electron. Everything is for 528 to 548 eV. The edge is where the cross-section first reaches 0.25 Mb, the mean energy is weighted by it, and a peak is a maximum that stands out by 3% of the highest. An initial-state shift is the depth of r²SCAN's 1s level with no hole, less the mean in the perfect cell. For that, the levels of the half of the atoms that lie furthest from the defect are aligned with the perfect cell's. The O is the hydroxyl's, or at a vacancy the one within 4 Å whose level the vacancy changes most, up or down. It's compared with the O at the same site of the perfect film. A film's spectrum would be the mean over all its O. The initial-state shifts aren't corrected for the charged defect's periodic images or background. In, Ga and Zn count as bonded to O within 2.65, 2.35 and 2.5 Å, and to H within 2.45, 2.2 and 2.25, and H to O within 1.3.", "film's_making": "The film is modelled by 7 cubic, periodic and stoichiometric cells of 156 atoms, with no surface and no hydrogen of their own. A learned potential cooled each from a melt, at 30 K/ps from 1,900 to 700 K, at no pressure. Most compositions were cooled more slowly, but those like this one then tend to crystallise. 1 more of this film's cells was dropped for beginning to crystallise. r²SCAN relaxed the cells to zero pressure, though a cube keeps a shear stress of about 1 GPa, and aged them: it put a vacancy (neutral, and +2) or a proton at each O, or a hydride beside each metal atom, relaxed, undid that and relaxed again, and kept any form that was over 0.04 eV lower with no O–O or metal–metal bond. A wider search can still find lower ones. A sputtered or ALD film isn't made so, and its structure may differ.", "known_errors": "At three sites in r²SCAN with a whole hole, a 3×3×3 mesh in place of the four k-points changed the cross-section by 1% on average, and moved the edge and peaks by at most 0.1 eV, though a faint peak can come or go. No larger cell was tried, and no second code has repeated a spectrum.", "lab_check": "Six measured peaks of crystalline β-Ga₂O₃, In₂O₃ and Mg(OH)₂ were compared with our nearest ones. On the scale that we had fixed beforehand, from the highest peaks of ZnO and MgO, r²SCAN's with a whole hole were 1.0 eV off on average, or 30% of the peaks' spacing, which misses our bar of 15%. That matched different peaks of MgO, so after seeing the spectra we set the scale here on ZnO alone. On it the miss is 0.5 eV (15%) with a whole hole in either functional, which is no fresh test. Half a hole does as well on the oxides, but gives no separate first peak in the hydroxide. The heights weren't checked, and we found no measured spectrum of a film like these or of a defect.", "series": "O K edges: added H atoms in amorphous Ga–Zn oxide (Ga:Zn = 1:2)", "cell": {"name": "cell 3, site 124", "atoms_with_no_defect": "Ga24 Zn48 O84", "side_Å": 12.61, "film's_density_g/cm³": 5.14}, "charge": "+1", "hydrogen_is": "a hydroxyl", "atoms_within_4_Å_of_the_defect_or_described_below,_by_their_numbers_in_this_cell,_xyz_in_Å": "H 156: 0.00 0.00 0.00; O 125: 0.17 0.81 0.52; O 124: 0.07 -1.53 -1.04; Ga 11: 0.65 2.17 -0.71; Zn 34: -2.02 -1.55 -0.05; Zn 43: 1.98 -0.61 -1.48; O 76: -2.57 0.30 0.34; Zn 24: 0.72 -2.54 0.64; Zn 68: 0.89 0.13 2.57; Ga 20: -1.66 1.31 1.72; O 93: 2.10 1.36 -1.57; O 134: 1.63 -1.54 2.08; O 150: -1.21 -2.47 1.38; O 149: -0.96 2.48 -1.61; O 84: -1.04 0.16 3.02; Zn 52: -2.57 1.28 -1.41; O 101: -0.90 3.00 1.64; Ga 17: 0.03 -2.37 -2.73; O 97: -0.14 0.43 -3.79; O 145: 1.32 3.59 0.25; O 141: 1.58 1.86 2.97; O 129: 3.68 -1.14 -0.79; Zn 70: -1.91 -1.65 3.02; Ga 7: 0.89 3.25 2.06", "about_this_form": ["The film doesn't go back once this defect is undone, so its changes include a lasting rearrangement."], "O": "atom 125", "is": "a hydroxyl's O", "neighbours_(and_how_many_O_each_metal_has)": "Ga at 1.90 Å (4 O), Ga at 2.24 Å (5 O), Zn at 2.28 Å (4 O); H at 0.979 Å", "from_the_defect_Å": 0.98, "in_the_perfect_film": "Ga at 1.86 Å (4 O), Ga at 2.01 Å (5 O), Zn at 2.07 Å (4 O), Zn at 2.37 Å (4 O)", "moved_from_there_Å": 0.33, "initial-state_shift_in_r²SCAN_eV": 0.81, "of_which_the_change_from_the_perfect_film_eV": 0.93, "absorption_in_the_perfect_film": {"cross-section_in_Mb_at_every_0.5_eV_from_528_eV": {"r²SCAN, whole hole": "0.00 0.00 0.00 0.00 0.00 0.01 0.03 0.09 0.21 0.39 0.57 0.72 0.77 0.80 0.79 0.80 0.99 1.29 1.32 1.10 0.90 0.70 0.57 0.51 0.49 0.51 0.57 0.56 0.44 0.37 0.35 0.33 0.30 0.30 0.31 0.32 0.31 0.34 0.35 0.35 0.36", "r²SCAN, half a hole": "0.00 0.00 0.00 0.00 0.00 0.02 0.06 0.14 0.25 0.36 0.51 0.61 0.68 0.72 0.71 0.76 0.93 1.25 1.50 1.52 1.31 1.00 0.78 0.67 0.64 0.70 0.79 0.74 0.60 0.52 0.46 0.40 0.37 0.38 0.38 0.38 0.39 0.40 0.40 0.41 0.41", "LAK, whole hole": "0.00 0.00 0.00 0.00 0.00 0.01 0.04 0.10 0.23 0.39 0.56 0.68 0.70 0.78 0.78 0.82 1.03 1.28 1.26 1.04 0.83 0.64 0.53 0.48 0.47 0.50 0.57 0.56 0.45 0.38 0.35 0.32 0.29 0.29 0.31 0.31 0.30 0.32 0.33 0.34 0.35"}, "peaks_in_eV_(and_Mb)": {"r²SCAN, whole hole": "536.8 (1.36), 541.2 (0.58)", "r²SCAN, half a hole": "537.3 (1.54), 541.1 (0.79)", "LAK, whole hole": "536.7 (1.32), 541.2 (0.58)"}, "edge_eV": {"r²SCAN, whole hole": 532.11, "r²SCAN, half a hole": 532.02, "LAK, whole hole": 532.07}, "mean_energy_eV": {"r²SCAN, whole hole": 538.55, "r²SCAN, half a hole": 538.92, "LAK, whole hole": 538.53}}, "absorption_with_the_defect": {"cross-section_in_Mb_at_every_0.5_eV_from_528_eV": {"r²SCAN, whole hole": "0.00 0.00 0.00 0.00 0.00 0.00 0.00 0.00 0.01 0.03 0.09 0.18 0.31 0.46 0.66 0.78 0.91 1.02 1.04 1.23 1.53 1.60 1.36 1.02 0.83 0.75 0.64 0.57 0.55 0.54 0.48 0.40 0.37 0.36 0.33 0.29 0.28 0.31 0.33 0.33 0.34", "r²SCAN, half a hole": "0.00 0.00 0.00 0.00 0.00 0.00 0.00 0.00 0.01 0.04 0.09 0.16 0.23 0.36 0.48 0.58 0.66 0.67 0.71 0.83 1.06 1.46 1.73 1.56 1.36 1.16 0.98 0.93 0.88 0.80 0.69 0.60 0.57 0.51 0.43 0.38 0.39 0.40 0.40 0.39 0.39", "LAK, whole hole": "0.00 0.00 0.00 0.00 0.00 0.00 0.00 0.00 0.01 0.03 0.09 0.17 0.29 0.43 0.61 0.74 0.88 1.05 1.11 1.21 1.44 1.56 1.38 1.01 0.79 0.72 0.64 0.57 0.53 0.53 0.50 0.42 0.37 0.36 0.34 0.30 0.27 0.30 0.33 0.32 0.32"}, "peaks_in_eV_(and_Mb)": {"r²SCAN, whole hole": "538.3 (1.62)", "r²SCAN, half a hole": "539.0 (1.73)", "LAK, whole hole": "538.5 (1.56)"}, "edge_eV": {"r²SCAN, whole hole": 533.77, "r²SCAN, half a hole": 534.08, "LAK, whole hole": 533.85}, "mean_energy_eV": {"r²SCAN, whole hole": 539.46, "r²SCAN, half a hole": 540.25, "LAK, whole hole": 539.5}}, "change_from_the_perfect_film_eV": {"edge": {"r²SCAN, whole hole": 1.66, "r²SCAN, half a hole": 2.06, "LAK, whole hole": 1.78}, "mean energy": {"r²SCAN, whole hole": 0.91, "r²SCAN, half a hole": 1.33, "LAK, whole hole": 0.96}}, "run_times": ["r²SCAN ground state, with core levels and field gradients, in VASP, 2 runs (156 to 157 atoms): 485 to 633 s each on 16 vCPUs (AMD EPYC, Intel Xeon).", "r²SCAN single point with a core hole, and its absorption at that density, in VASP, 2 runs (156 to 157 atoms): 1,663 to 1,720 s each on 16 vCPUs (AMD EPYC).", "r²SCAN single point with half a core hole, and its absorption at that density, in VASP, 2 runs (156 to 157 atoms): 1,147 to 1,805 s each on 16 vCPUs (Intel Xeon).", "LAK single point with a core hole, and its absorption at that density, in VASP, 2 runs (156 to 157 atoms): 1,970 to 2,803 s each on 16 vCPUs (AMD EPYC).", "LAK ground state, with core levels and field gradients, in VASP, 2 runs (156 to 157 atoms): 611 to 796 s each on 16 vCPUs (AMD EPYC, Intel Xeon)."]}